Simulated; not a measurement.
{"formula": "WO3", "space_group": "P6_3/mcm", "property": "dielectric response", "method": {"name": "r²SCAN perturbation theory, at 0 K", "program": "dft", "known_error": "In our tests against measurements, in r²SCAN, electronic permittivities over 5, in transition metals' compounds, were typically 16% too high (12 crystals)."}, "notes": ["The indices and the reflectance, at normal incidence, hold well below the gap and above the vibrations, and the polarisability is by Clausius and Mossotti's relation. A single permittivity is a mean over directions, and the single index and the reflectance follow from the mean electronic permittivity. The principal indices are listed lowest first, and the birefringence is their spread.", "Tensors have x along a and y in the plane of a and b, and a Born tensor is that of the atom at its site's listed position, with a row for each direction of the field. An element's sites are numbered in the structure's order.", "The listed frequencies are harmonic, at Γ and transverse, with each degenerate set given once, and a negative one is imaginary. Stability away from Γ wasn't calculated.", "The values leave out spin–orbit coupling.", "The remaining notes are on the crystal's structure and ground state.", "The gap in r²SCAN is typically 20 to 30% too narrow, by our tests."], "caution": "The crystal's structure or ground state is in some doubt; see the notes after the results.", "structure": {"cell": {"a": 7.453, "c": 7.498}, "sites": [["W", "6g", 0.464, 0, 0.25], ["O", "6f", 0.5, 0, 0], ["O", "12j", 0.2076, 0.7841, 0.25]], "relaxed_in": "r²SCAN", "starting_structure": "a calculated one from the Materials Project"}, "values": {"static_permittivity": null, "electronic_permittivity": 5.04, "ionic_permittivity": null, "refractive_index": 2.24, "principal_refractive_indices": [2.144, 2.144, 2.432], "birefringence": 0.288, "reflectance_below_the_gap": 0.147, "electronic_polarisability_Å3_per_formula_unit": 8.23, "static_permittivity_tensor": null, "electronic_permittivity_tensor": [[4.6, 0, 0], [0, 4.6, 0], [0, 0, 5.91]], "born_charges_e": [{"site": "W", "mean": 9.02, "tensor": [[6.02, 0, 0], [0, 9.93, 0], [0, 0, 11.11]]}, {"site": "O1", "mean": -3.51, "tensor": [[-1.03, 0, 0.55], [0, -1.24, 0], [1.15, 0, -8.25]]}, {"site": "O2", "mean": -2.76, "tensor": [[-1.9, -2.17, 0], [-1.94, -4.94, 0], [0, 0, -1.43]]}], "infrared_active_frequencies_cm-1": [-146, 155, 223, 298, 319, 323, 394, 601, 691, 741, 1056], "permittivity_that_each_adds": null, "other_optical_frequencies_cm-1": [-73, -50, -21, 78, 95, 125, 176, 189, 214, 215, 245, 249, 262, 263, 311, 328, 328, 340, 357, 358, 382, 410, 418, 432, 436, 444, 456, 554, 690, 763, 764, 831, 845, 1005, 1013], "highest_polar_longitudinal_frequency_cm-1": 1057}, "measured": ["Measured on WO3 (P21/c): electronic permittivity 5 (300 K).", "Measured on WO3 (P21/c): refractive index 2.3.", "Measured on WO3 (P21/c): refractive index 2.5 (single crystal, 298 K, mean of principal indices, modified Chaulnes method).", "Measured on WO3 (P21/c): size of the birefringence 0.42 (single crystal, 298 K, maximum birefringence, modified Chaulnes method)."], "ground_state": {"method": "r²SCAN", "program": "dft", "energy_above_hull_meV_per_atom": 15, "magnetic_order": "none"}, "notes_on_the_results": {"notes": ["The static permittivity is too unsure to count as a result. A vibration at Γ is imaginary, at 146i cm⁻¹, so in r²SCAN the crystal would distort, unless zero-point motion or heat holds it. The ions' response holds only at a minimum. Moving the atoms along the vibration at 146i cm⁻¹ would lower the space group to P6_3cm. From the electrons and the real vibrations alone, the static permittivity would be 19.1 in the plane of a and b and 10.9 along c, with a mean of 16.4. That leaves out a polar vibration that came out imaginary or at zero, so a real crystal's value may be far higher for a field along that vibration's dipole.", "The lowest optical vibration's kinetic energy is 80% O and 20% W, and the highest one's 99% O.", "By site, the lowest vibration's kinetic energy is 56% O2, 24% O1 and 20% W.", "The structure's symmetry forbids piezoelectricity.", "The remaining notes are on the crystal's structure and ground state.", "The crystal lies 15 meV per atom above another structure of this formula, a measured one (COD 2106293) in space group P-1."]}, "run_times": {"this_property": ["r²SCAN DFPT Γ-point phonons, permittivity and Born charges with their ground state (24 atoms, 4×4×4 k-mesh, further k-points of its own for the field's response): 2.1 min on 16 vCPUs (AMD EPYC)."]}}